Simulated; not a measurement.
{"series": "Core levels of the products of the adsorption of IMe on amorphous SiO₂", "what_changes": "how the surface is ended", "about": "These values are gathered from the members' own records, and the series may have further members that aren't given here. A pair of members is compared in the methods that have both. The methods disagree on it if two put it in opposite orders, each by more than any stated margin, and it's otherwise too close to tell if one is within that margin. Signs are counted likewise. A percentage is null where the mean size is within the margin. Agreement between methods doesn't show that they're right.", "quantities": [{"quantity": "N 1s binding energy from the clean face's vacuum level, in eV", "methods_and_checks": ["Plane-wave PAW DFT in VASP 6.6.1, as the difference of total energies with and without a core hole, corrected on a surface for the hole's periodic images. Each functional takes the same structure, which r²SCAN+rVV10 in our DFT code relaxed, mostly from a learned potential's proposal. Each element's binding energies are tied to one measured line, so the functionals' agreement on their size shows little, and it's their changes between members that test them. The runs have a frozen core, and on our test molecules r²SCAN's 2p shifts of Al, Si, P and S were on average 6 to 7% larger than all-electron PySCF's, by up to 0.6 eV, and some metals' were off by as large a share or more. A small shift whose initial- and final-state parts nearly cancel can be off by a larger one. A member with unlike atoms of an element gives the sort that its note names. Unless the quantity names an element, that atom can be of another element from one member to the next, as the one that binds comes first. Outside metals each face has its own zero, its vacuum level, so a change of binding energy between faces includes that of their potentials, and spectra wouldn't show it as it stands. Members can differ in their site and coverage, and their own records have the known errors."], "members": [{"member": "amorphous SiO₂ with 4.1 OH per nm²", "note": "1s of N in C5H9N2 (which has no bond to the surface), bonded to 3 C; its sort is unchecked against measurements", "r²SCAN": 407.67, "HSE06": 407.73, "PBEsol": 407.69}, {"member": "amorphous SiO₂ with 2.1 OSiMe₃ and 2.1 OH per nm²", "note": "1s of N in C5H9N2 (which has no bond to the surface), bonded to 3 C; its sort is unchecked against measurements", "r²SCAN": 407.14, "HSE06": 407.21, "PBEsol": 407.14}], "agreement": {"margin": 0.1, "all methods": {"on_each_member's_sign": {"agree": 2, "disagree": 0}, "on_each_pair's_order": {"agree": 1, "disagree": 0}}, "HSE06 against r²SCAN": {"on_each_member's_sign": {"agree": 2, "disagree": 0}, "on_each_pair's_order": {"agree": 1, "disagree": 0}, "mean_difference": 0.065, "mean_absolute_difference_as_percent_of_the_mean_size": 0.0, "mean_absolute_difference_in_changes_between_members_as_percent_of_their_mean_size": 1.9}, "PBEsol against r²SCAN": {"on_each_member's_sign": {"agree": 2, "disagree": 0}, "on_each_pair's_order": {"agree": 1, "disagree": 0}, "mean_difference": 0.01, "mean_absolute_difference_as_percent_of_the_mean_size": 0.0, "mean_absolute_difference_in_changes_between_members_as_percent_of_their_mean_size": 3.8}}}, {"quantity": "shift from free IMe's N bonded to 3 C, in eV", "methods_and_checks": ["Plane-wave PAW DFT in VASP 6.6.1, as the difference of total energies with and without a core hole, corrected on a surface for the hole's periodic images. Each functional takes the same structure, which r²SCAN+rVV10 in our DFT code relaxed, mostly from a learned potential's proposal. Each element's binding energies are tied to one measured line, so the functionals' agreement on their size shows little, and it's their changes between members that test them. The runs have a frozen core, and on our test molecules r²SCAN's 2p shifts of Al, Si, P and S were on average 6 to 7% larger than all-electron PySCF's, by up to 0.6 eV, and some metals' were off by as large a share or more. A small shift whose initial- and final-state parts nearly cancel can be off by a larger one. A member with unlike atoms of an element gives the sort that its note names. Unless the quantity names an element, that atom can be of another element from one member to the next, as the one that binds comes first. Outside metals each face has its own zero, its vacuum level, so a change of binding energy between faces includes that of their potentials, and spectra wouldn't show it as it stands. Members can differ in their site and coverage, and their own records have the known errors."], "members": [{"member": "amorphous SiO₂ with 4.1 OH per nm²", "note": "1s of N in C5H9N2 (which has no bond to the surface), bonded to 3 C; counted from free IMe's N bonded to 3 C; its sort is unchecked against measurements", "r²SCAN": 1.87, "HSE06": 1.89, "PBEsol": 1.73}, {"member": "amorphous SiO₂ with 2.1 OSiMe₃ and 2.1 OH per nm²", "note": "1s of N in C5H9N2 (which has no bond to the surface), bonded to 3 C; counted from free IMe's N bonded to 3 C; its sort is unchecked against measurements", "r²SCAN": 1.33, "HSE06": 1.37, "PBEsol": 1.18}], "agreement": {"margin": 0.1, "all methods": {"on_each_member's_sign": {"agree": 2, "disagree": 0}, "on_each_pair's_order": {"agree": 1, "disagree": 0}}, "HSE06 against r²SCAN": {"on_each_member's_sign": {"agree": 2, "disagree": 0}, "on_each_pair's_order": {"agree": 1, "disagree": 0}, "mean_difference": 0.03, "mean_absolute_difference_as_percent_of_the_mean_size": 1.9, "mean_absolute_difference_in_changes_between_members_as_percent_of_their_mean_size": 3.7}, "PBEsol against r²SCAN": {"on_each_member's_sign": {"agree": 2, "disagree": 0}, "on_each_pair's_order": {"agree": 1, "disagree": 0}, "mean_difference": -0.145, "mean_absolute_difference_as_percent_of_the_mean_size": 9.1, "mean_absolute_difference_in_changes_between_members_as_percent_of_their_mean_size": 1.9}}}, {"quantity": "C 1s binding energy from the clean face's vacuum level, in eV", "methods_and_checks": ["Plane-wave PAW DFT in VASP 6.6.1, as the difference of total energies with and without a core hole, corrected on a surface for the hole's periodic images. Each functional takes the same structure, which r²SCAN+rVV10 in our DFT code relaxed, mostly from a learned potential's proposal. Each element's binding energies are tied to one measured line, so the functionals' agreement on their size shows little, and it's their changes between members that test them. The runs have a frozen core, and on our test molecules r²SCAN's 2p shifts of Al, Si, P and S were on average 6 to 7% larger than all-electron PySCF's, by up to 0.6 eV, and some metals' were off by as large a share or more. A small shift whose initial- and final-state parts nearly cancel can be off by a larger one. A member with unlike atoms of an element gives the sort that its note names. Unless the quantity names an element, that atom can be of another element from one member to the next, as the one that binds comes first. Outside metals each face has its own zero, its vacuum level, so a change of binding energy between faces includes that of their potentials, and spectra wouldn't show it as it stands. Members can differ in their site and coverage, and their own records have the known errors."], "members": [{"member": "amorphous SiO₂ with 4.1 OH per nm²", "note": "1s of C in C5H9N2 (which has no bond to the surface), bonded to 3 H and N; its sort is unchecked against measurements", "r²SCAN": 292.22, "HSE06": 292.25, "PBEsol": 292.11}, {"member": "amorphous SiO₂ with 2.1 OSiMe₃ and 2.1 OH per nm²", "note": "1s of C in C5H9N2 (which has no bond to the surface), bonded to 3 H and N; the mean of 1 at 291.76 and 1 at 292.35 in r²SCAN; its sort is unchecked against measurements", "r²SCAN": 292.06, "HSE06": 292.09, "PBEsol": 291.93}], "agreement": {"margin": 0.1, "all methods": {"on_each_member's_sign": {"agree": 2, "disagree": 0}, "on_each_pair's_order": {"agree": 1, "disagree": 0}}, "HSE06 against r²SCAN": {"on_each_member's_sign": {"agree": 2, "disagree": 0}, "on_each_pair's_order": {"agree": 1, "disagree": 0}, "mean_difference": 0.03, "mean_absolute_difference_as_percent_of_the_mean_size": 0.0, "mean_absolute_difference_in_changes_between_members_as_percent_of_their_mean_size": 0.0}, "PBEsol against r²SCAN": {"on_each_member's_sign": {"agree": 2, "disagree": 0}, "on_each_pair's_order": {"agree": 1, "disagree": 0}, "mean_difference": -0.12, "mean_absolute_difference_as_percent_of_the_mean_size": 0.0, "mean_absolute_difference_in_changes_between_members_as_percent_of_their_mean_size": 12.5}}}, {"quantity": "shift from free IMe's C bonded to 3 H and N, in eV", "methods_and_checks": ["Plane-wave PAW DFT in VASP 6.6.1, as the difference of total energies with and without a core hole, corrected on a surface for the hole's periodic images. Each functional takes the same structure, which r²SCAN+rVV10 in our DFT code relaxed, mostly from a learned potential's proposal. Each element's binding energies are tied to one measured line, so the functionals' agreement on their size shows little, and it's their changes between members that test them. The runs have a frozen core, and on our test molecules r²SCAN's 2p shifts of Al, Si, P and S were on average 6 to 7% larger than all-electron PySCF's, by up to 0.6 eV, and some metals' were off by as large a share or more. A small shift whose initial- and final-state parts nearly cancel can be off by a larger one. A member with unlike atoms of an element gives the sort that its note names. Unless the quantity names an element, that atom can be of another element from one member to the next, as the one that binds comes first. Outside metals each face has its own zero, its vacuum level, so a change of binding energy between faces includes that of their potentials, and spectra wouldn't show it as it stands. Members can differ in their site and coverage, and their own records have the known errors."], "members": [{"member": "amorphous SiO₂ with 4.1 OH per nm²", "note": "1s of C in C5H9N2 (which has no bond to the surface), bonded to 3 H and N; counted from free IMe's C bonded to 3 H and N; its sort is unchecked against measurements", "r²SCAN": 0.46, "HSE06": 0.48, "PBEsol": 0.37}, {"member": "amorphous SiO₂ with 2.1 OSiMe₃ and 2.1 OH per nm²", "note": "1s of C in C5H9N2 (which has no bond to the surface), bonded to 3 H and N; the mean of 1 at 0.01 and 1 at 0.60 in r²SCAN; counted from free IMe's C bonded to 3 H and N; its sort is unchecked against measurements", "r²SCAN": 0.3, "HSE06": 0.32, "PBEsol": 0.19}], "agreement": {"margin": 0.1, "all methods": {"on_each_member's_sign": {"agree": 2, "disagree": 0}, "on_each_pair's_order": {"agree": 1, "disagree": 0}}, "HSE06 against r²SCAN": {"on_each_member's_sign": {"agree": 2, "disagree": 0}, "on_each_pair's_order": {"agree": 1, "disagree": 0}, "mean_difference": 0.02, "mean_absolute_difference_as_percent_of_the_mean_size": 5.3, "mean_absolute_difference_in_changes_between_members_as_percent_of_their_mean_size": 0.0}, "PBEsol against r²SCAN": {"on_each_member's_sign": {"agree": 2, "disagree": 0}, "on_each_pair's_order": {"agree": 1, "disagree": 0}, "mean_difference": -0.1, "mean_absolute_difference_as_percent_of_the_mean_size": 26.3, "mean_absolute_difference_in_changes_between_members_as_percent_of_their_mean_size": 12.5}}}, {"quantity": "shift from free IMe's C bonded to 2 N, in eV", "methods_and_checks": ["Plane-wave PAW DFT in VASP 6.6.1, as the difference of total energies with and without a core hole, corrected on a surface for the hole's periodic images. Each functional takes the same structure, which r²SCAN+rVV10 in our DFT code relaxed, mostly from a learned potential's proposal. Each element's binding energies are tied to one measured line, so the functionals' agreement on their size shows little, and it's their changes between members that test them. The runs have a frozen core, and on our test molecules r²SCAN's 2p shifts of Al, Si, P and S were on average 6 to 7% larger than all-electron PySCF's, by up to 0.6 eV, and some metals' were off by as large a share or more. A small shift whose initial- and final-state parts nearly cancel can be off by a larger one. A member with unlike atoms of an element gives the sort that its note names. Unless the quantity names an element, that atom can be of another element from one member to the next, as the one that binds comes first. Outside metals each face has its own zero, its vacuum level, so a change of binding energy between faces includes that of their potentials, and spectra wouldn't show it as it stands. Members can differ in their site and coverage, and their own records have the known errors."], "members": [{"member": "amorphous SiO₂ with 4.1 OH per nm²", "note": "1s of C in C5H9N2 (which has no bond to the surface), bonded to H and 2 N; counted from free IMe's C bonded to 2 N; its sort is unchecked against measurements", "r²SCAN": 2.99, "HSE06": 2.93, "PBEsol": 2.77}, {"member": "amorphous SiO₂ with 2.1 OSiMe₃ and 2.1 OH per nm²", "note": "1s of C in C5H9N2 (which has no bond to the surface), bonded to H and 2 N; counted from free IMe's C bonded to 2 N; its sort is unchecked against measurements", "r²SCAN": 2.23, "HSE06": 2.21, "PBEsol": 2.02}], "agreement": {"margin": 0.1, "all methods": {"on_each_member's_sign": {"agree": 2, "disagree": 0}, "on_each_pair's_order": {"agree": 1, "disagree": 0}}, "HSE06 against r²SCAN": {"on_each_member's_sign": {"agree": 2, "disagree": 0}, "on_each_pair's_order": {"agree": 1, "disagree": 0}, "mean_difference": -0.04, "mean_absolute_difference_as_percent_of_the_mean_size": 1.5, "mean_absolute_difference_in_changes_between_members_as_percent_of_their_mean_size": 5.3}, "PBEsol against r²SCAN": {"on_each_member's_sign": {"agree": 2, "disagree": 0}, "on_each_pair's_order": {"agree": 1, "disagree": 0}, "mean_difference": -0.215, "mean_absolute_difference_as_percent_of_the_mean_size": 8.2, "mean_absolute_difference_in_changes_between_members_as_percent_of_their_mean_size": 1.3}}}, {"quantity": "shift from free IMe's C bonded to H, C and N, in eV", "methods_and_checks": ["Plane-wave PAW DFT in VASP 6.6.1, as the difference of total energies with and without a core hole, corrected on a surface for the hole's periodic images. Each functional takes the same structure, which r²SCAN+rVV10 in our DFT code relaxed, mostly from a learned potential's proposal. Each element's binding energies are tied to one measured line, so the functionals' agreement on their size shows little, and it's their changes between members that test them. The runs have a frozen core, and on our test molecules r²SCAN's 2p shifts of Al, Si, P and S were on average 6 to 7% larger than all-electron PySCF's, by up to 0.6 eV, and some metals' were off by as large a share or more. A small shift whose initial- and final-state parts nearly cancel can be off by a larger one. A member with unlike atoms of an element gives the sort that its note names. Unless the quantity names an element, that atom can be of another element from one member to the next, as the one that binds comes first. Outside metals each face has its own zero, its vacuum level, so a change of binding energy between faces includes that of their potentials, and spectra wouldn't show it as it stands. Members can differ in their site and coverage, and their own records have the known errors."], "members": [{"member": "amorphous SiO₂ with 4.1 OH per nm²", "note": "1s of C in C5H9N2 (which has no bond to the surface), bonded to H, C and N; counted from free IMe's C bonded to H, C and N; its sort is unchecked against measurements", "r²SCAN": 1.24, "HSE06": 1.24, "PBEsol": 1.14}, {"member": "amorphous SiO₂ with 2.1 OSiMe₃ and 2.1 OH per nm²", "note": "1s of C in C5H9N2 (which has no bond to the surface), bonded to H, C and N; counted from free IMe's C bonded to H, C and N; its sort is unchecked against measurements", "r²SCAN": 0.91, "HSE06": 0.93, "PBEsol": 0.8}], "agreement": {"margin": 0.1, "all methods": {"on_each_member's_sign": {"agree": 2, "disagree": 0}, "on_each_pair's_order": {"agree": 1, "disagree": 0}}, "HSE06 against r²SCAN": {"on_each_member's_sign": {"agree": 2, "disagree": 0}, "on_each_pair's_order": {"agree": 1, "disagree": 0}, "mean_difference": 0.01, "mean_absolute_difference_as_percent_of_the_mean_size": 0.9, "mean_absolute_difference_in_changes_between_members_as_percent_of_their_mean_size": 6.1}, "PBEsol against r²SCAN": {"on_each_member's_sign": {"agree": 2, "disagree": 0}, "on_each_pair's_order": {"agree": 1, "disagree": 0}, "mean_difference": -0.105, "mean_absolute_difference_as_percent_of_the_mean_size": 9.8, "mean_absolute_difference_in_changes_between_members_as_percent_of_their_mean_size": 3.0}}}, {"quantity": "shift from the substrate's own line, of a surface atom that the species has changed, in eV", "methods_and_checks": ["Plane-wave PAW DFT in VASP 6.6.1, as the difference of total energies with and without a core hole, corrected on a surface for the hole's periodic images. Each functional takes the same structure, which r²SCAN+rVV10 in our DFT code relaxed, mostly from a learned potential's proposal. Each element's binding energies are tied to one measured line, so the functionals' agreement on their size shows little, and it's their changes between members that test them. The runs have a frozen core, and on our test molecules r²SCAN's 2p shifts of Al, Si, P and S were on average 6 to 7% larger than all-electron PySCF's, by up to 0.6 eV, and some metals' were off by as large a share or more. A small shift whose initial- and final-state parts nearly cancel can be off by a larger one. A member with unlike atoms of an element gives the sort that its note names. Unless the quantity names an element, that atom can be of another element from one member to the next, as the one that binds comes first. Outside metals each face has its own zero, its vacuum level, so a change of binding energy between faces includes that of their potentials, and spectra wouldn't show it as it stands. Members can differ in their site and coverage, and their own records have the known errors."], "members": [{"member": "amorphous SiO₂ with 4.1 OH per nm²", "note": "1s of surface O bonded to Si; its sort is unchecked against measurements", "r²SCAN": -2.71, "HSE06": -2.73, "PBEsol": -2.53}, {"member": "amorphous SiO₂ with 2.1 OSiMe₃ and 2.1 OH per nm²", "note": "1s of surface O bonded to Si; its sort is unchecked against measurements", "r²SCAN": -2.85, "HSE06": -2.88, "PBEsol": -2.69}], "agreement": {"margin": 0.1, "all methods": {"on_each_member's_sign": {"agree": 2, "disagree": 0}, "on_each_pair's_order": {"agree": 1, "disagree": 0}}, "HSE06 against r²SCAN": {"on_each_member's_sign": {"agree": 2, "disagree": 0}, "on_each_pair's_order": {"agree": 1, "disagree": 0}, "mean_difference": -0.025, "mean_absolute_difference_as_percent_of_the_mean_size": 0.9, "mean_absolute_difference_in_changes_between_members_as_percent_of_their_mean_size": 7.1}, "PBEsol against r²SCAN": {"on_each_member's_sign": {"agree": 2, "disagree": 0}, "on_each_pair's_order": {"agree": 1, "disagree": 0}, "mean_difference": 0.17, "mean_absolute_difference_as_percent_of_the_mean_size": 6.1, "mean_absolute_difference_in_changes_between_members_as_percent_of_their_mean_size": 14.3}}}]}